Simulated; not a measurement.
{"material": "amorphous Zr₅₄Si₄₆ oxynitride with 13% N", "family": "amorphous high-κ oxides", "design": {"base": "Zr", "second": "Si", "second_percent": 46, "third": null, "third_percent": 0, "fourth": null, "fourth_percent": 0, "nitrogen": 13}, "nominal_atomic_percent": {"N": 8.48, "O": 56.77, "Si": 15.98, "Zr": 18.76}, "method": "One cell of this glass, which learned potentials quenched from the melt and DFT then relaxed. One cell's values scatter about the glass's. Springs kept the hot anions from pairing. So fast a quench leaves more disorder than a real glass has, and the composition may really crystallise or unmix. VASP then calculated the cells in r²SCAN+rVV10 at one k-point, without spin. A cell counts as relaxed if no force is over 0.15 eV/Å. A learned potential proposes how the ions follow a strain or a field, and directions in which it slides are pinned. That can leave one cell's modulus a fifth too high. The moduli are Voigt's averages, an upper bound. Neighbours are counted within 1.32 times the cation's usual distance to its three nearest anions, and their means are over the cations. The mean bond length averages each kind of bond's median. The formation energy is from the elements' crystals and molecules, whose runs had their own cutoff and k-meshes, with no correction. The electrons' responses are plain r²SCAN's. The spectrum is of independent electrons on a finer mesh, with the empty bands raised by HSE06's shift. Tauc's line is fitted where α is 30,000 to 200,000 per cm, and no gap is given where it ends well below the cells' lowest transitions. The index is at 633 nm, from ε∞ in a finite field, with that spectrum's dispersion.", "check_against_measurements": {"summary": "Against measurements on dense films and bulk glasses of oxides and oxynitrides, this method's mean error, and its root-mean-square error in a change, were: density 1% low and 5% (45 cases); Young's modulus 18% low and 21% (29 cases); index 1% high and 3% (34 cases); dielectric constant κ 3% low and 37% (76 cases); Tauc gap 13% low and 23% (31 cases, and 1 with no value). Over amorphous materials of all sorts, they were 1% high and 2% for 50 bond lengths, and 1% high and 13% for 53 coordination numbers. No formation energy or thermal conductivity was compared.", "properties": {"density": {"bar": "met", "least_change_taken_as_resolved": "12%"}, "Young's modulus": {"bar": "missed, with an error in a change of 21% (23% among films), against a bar of 11% and 64% for predicting no change", "least_change_taken_as_resolved": "26%"}, "refractive index": {"bar": "missed, with an error in a change of 4.1% among films, against a bar of 3.5% and 19% for predicting no change", "least_change_taken_as_resolved": "7%"}, "dielectric constant κ": {"bar": "missed, with an error in a change of 37% (45% among films), against a bar of 15% and 90% for predicting no change", "least_change_taken_as_resolved": "57%"}, "Tauc gap": {"bar": "missed, with an error in a change of 23%, against a bar of 9% and 39% for predicting no change", "least_change_taken_as_resolved": "26%"}, "mean bond length": {"bar": "missed, with an error in a change of 2.7% among films, against a bar of 2% and 22% for predicting no change", "least_change_taken_as_resolved": "4%"}, "mean coordination number": {"bar": "missed, with an error in a change of 13% (15% among films), against a bar of 10% and 69% for predicting no change", "least_change_taken_as_resolved": "17%"}}}, "known_limit": "In the comparison with measurements, five of nine films with much La or Zr had a calculated κ of 1.6 to 1.8 times the measured one, though two of LaLuO₃ had a third too little. So a rise in κ that comes from adding either may not be real.", "atoms_in_the_cell": {"N": 10, "O": 59, "Si": 17, "Zr": 20}, "density_g_per_cm3": 4.053, "youngs_modulus_gpa": 88.969, "mean_coordination": 5.054, "mean_bond_length_angstrom": 1.947, "formation_energy_ev_per_atom": -3.006, "bulk_modulus_gpa": 78.289, "shear_modulus_gpa": 33.942, "failures": [], "structure_from_the_learned_potential": {"cubic_cell_side_angstrom": 11.243, "positions_angstrom": {"N": [[1.563, 9.686, 8.366], [9.434, 2.347, 8.768], [3.685, 3.338, 7.296], [4.45, 7.837, 8.444], [9.251, 0.722, 4.043], [4.859, 0.099, 0.68], [6.375, 2.008, 2.188], [6.581, 0.326, 4.551], [7.692, 3.007, 4.392], [10.955, 5.554, 4.077]], "O": [[9.559, 2.258, 0.509], [6.374, 9.73, 7.113], [2.511, 7.113, 3.022], [10.848, 7.768, 8.708], [3.967, 9.842, 6.971], [0.213, 0.243, 5.732], [4.713, 5.91, 3.408], [3.611, 1.318, 2.554], [9.548, 7.565, 6.455], [8.434, 9.537, 5.176], [2.616, 9.692, 1.818], [7.257, 3.246, 10.601], [8.465, 0.338, 6.68], [8.566, 5.06, 5.931], [6.411, 4.74, 1.402], [8.568, 7.379, 2.99], [5.002, 2.435, 4.605], [3.656, 8.136, 0.162], [10.832, 9.839, 10.385], [3.437, 4.495, 9.803], [9.943, 2.71, 5.893], [2.31, 6.427, 8.383], [5.485, 1.196, 7.343], [11.002, 8.975, 3.882], [0.717, 4.537, 1.733], [0.672, 3.057, 7.192], [8.413, 5.375, 8.877], [5.953, 5.931, 9.845], [2.229, 11.001, 10.607], [3.255, 0.458, 5.059], [10.532, 3.057, 3.511], [0.786, 3.952, 9.894], [8.159, 6.885, 10.967], [1.88, 6.239, 11.133], [1.38, 0.856, 3.267], [6.442, 9.436, 0.362], [2.337, 2.989, 4.424], [5.259, 2.512, 9.357], [5.141, 10.238, 9.427], [4.147, 5.473, 0.778], [3.108, 0.961, 8.457], [11.022, 5.448, 7.306], [7.6, 7.885, 8.588], [11.235, 8.216, 1.132], [7.4, 3.258, 7.192], [0.545, 0.884, 8.971], [4.192, 2.85, 0.67], [5.87, 4.792, 5.655], [5.876, 7.357, 1.612], [9.028, 9.626, 1.109], [9.246, 4.651, 1.927], [0.077, 10.855, 1.533], [2.163, 4.984, 6.009], [7.169, 0.397, 10.096], [1.387, 2.172, 0.422], [3.646, 7.263, 5.494], [4.61, 8.699, 3.483], [10.07, 10.149, 7.98], [0.859, 7.663, 6.324]], "Si": [[8.141, 11.144, 5.07], [1.964, 11.196, 9.04], [3.864, 7.307, 3.915], [6.401, 1.931, 3.89], [5.103, 9.315, 8.099], [9.301, 2.374, 4.409], [7.501, 6.553, 9.519], [10.573, 9.634, 0.724], [5.971, 10.754, 10.727], [4.293, 2.024, 8.131], [4.888, 1.593, 1.486], [10.656, 4.58, 2.707], [11.225, 9.353, 8.889], [5.317, 5.852, 1.875], [7.297, 4.094, 5.741], [2.719, 1.473, 3.951], [10.935, 7.079, 7.236]], "Zr": [[7.36, 1.959, 8.857], [9.36, 4.196, 7.649], [4.63, 9.259, 1.532], [7.995, 3.231, 1.266], [4.998, 11.23, 5.843], [2.717, 8.077, 7.132], [8.382, 9.188, 7.227], [4.01, 4.094, 5.478], [0.59, 3.992, 5.31], [3.743, 6.679, 9.925], [2.043, 0.322, 1.204], [2.101, 4.193, 0.3], [9.954, 7.382, 4.347], [10.942, 2.282, 10.358], [5.37, 4.095, 10.728], [10.521, 1.033, 7.251], [1.995, 4.4, 8.095], [7.857, 8.02, 1.251], [11.062, 10.915, 3.856], [1.875, 7.7, 1.267]]}}, "structure_relaxed_by_dft": {"cubic_cell_side_angstrom": 11.152, "positions_angstrom": {"N": [[1.547, 9.58, 8.325], [9.374, 2.318, 8.687], [3.663, 3.329, 7.167], [4.398, 7.691, 8.346], [9.174, 0.753, 4.059], [4.855, 0.052, 0.656], [6.361, 1.973, 2.133], [6.499, 0.402, 4.513], [7.625, 3.06, 4.329], [10.862, 5.534, 4.029]], "O": [[9.522, 2.148, 0.558], [6.279, 9.604, 6.996], [2.518, 7.061, 3.016], [10.726, 7.716, 8.715], [3.87, 9.681, 6.902], [0.266, 0.198, 5.687], [4.673, 5.81, 3.389], [3.611, 1.287, 2.524], [9.408, 7.512, 6.496], [8.364, 9.53, 5.194], [2.596, 9.596, 1.86], [7.233, 3.152, 10.484], [8.311, 0.437, 6.714], [8.541, 5.093, 5.868], [6.38, 4.68, 1.369], [8.448, 7.294, 3.064], [4.928, 2.63, 4.424], [3.609, 8.062, 0.18], [10.673, 9.84, 10.318], [3.426, 4.422, 9.69], [9.873, 2.746, 5.832], [2.224, 6.365, 8.361], [5.441, 1.139, 7.154], [10.912, 8.881, 3.841], [0.764, 4.52, 1.731], [0.686, 2.958, 7.122], [8.339, 5.378, 8.804], [5.909, 5.899, 9.806], [2.255, 10.887, 10.539], [3.245, 0.567, 5.064], [10.446, 3.055, 3.438], [0.786, 3.894, 9.823], [8.142, 6.811, 10.932], [1.86, 6.181, 11.052], [1.377, 0.881, 3.267], [6.391, 9.275, 0.317], [2.314, 3.066, 4.321], [5.283, 2.44, 9.184], [5.062, 10.122, 9.318], [4.109, 5.389, 0.756], [3.117, 0.937, 8.361], [10.93, 5.388, 7.299], [7.485, 7.898, 8.616], [11.071, 8.137, 1.09], [7.347, 3.262, 7.092], [0.585, 0.873, 8.905], [4.182, 2.792, 0.613], [5.845, 4.893, 5.648], [5.81, 7.28, 1.635], [8.901, 9.608, 1.189], [9.197, 4.657, 1.819], [0.074, 10.778, 1.544], [2.09, 4.984, 5.993], [7.155, 0.283, 9.924], [1.396, 2.139, 0.445], [3.646, 7.044, 5.483], [4.602, 8.649, 3.558], [9.993, 10.11, 7.908], [0.775, 7.593, 6.272]], "Si": [[8.042, 11.131, 5.077], [1.994, 11.086, 8.973], [3.864, 7.227, 3.915], [6.324, 2.0, 3.831], [5.041, 9.168, 8.016], [9.219, 2.406, 4.357], [7.439, 6.528, 9.496], [10.434, 9.585, 0.743], [5.941, 10.602, 10.602], [4.28, 1.998, 7.962], [4.882, 1.548, 1.438], [10.574, 4.579, 2.644], [11.112, 9.308, 8.848], [5.275, 5.758, 1.853], [7.251, 4.152, 5.67], [2.721, 1.542, 3.911], [10.803, 7.014, 7.252]], "Zr": [[7.322, 1.786, 8.596], [9.272, 4.169, 7.608], [4.603, 9.162, 1.546], [7.953, 3.176, 1.216], [4.93, 10.988, 5.727], [2.645, 7.95, 7.088], [8.293, 9.144, 7.229], [3.983, 4.228, 5.389], [0.578, 3.969, 5.232], [3.698, 6.594, 9.875], [2.038, 0.313, 1.222], [2.124, 4.131, 0.306], [9.851, 7.311, 4.398], [10.864, 2.221, 10.299], [5.376, 4.009, 10.573], [10.521, 1.075, 7.182], [1.97, 4.333, 8.037], [7.804, 7.939, 1.304], [10.961, 10.824, 3.819], [1.814, 7.633, 1.277]]}}, "run_times": ["melt and quench on the learned potential PET-MAD-S 1.6 (with VASP's single points, to correct its pressure), 6 runs (95 to 106 atoms): 4,956 to 6,791 s each on 4 vCPUs (AMD EPYC).", "r²SCAN+rVV10 relaxation in VASP, 6 runs (95 to 106 atoms): 185 to 439 s each on 16 vCPUs (AMD EPYC, Intel Xeon).", "r²SCAN response to a field in VASP, 4 runs (95 to 98 atoms): 809 to 1,829 s each on 16 vCPUs (AMD EPYC, Intel Xeon).", "r²SCAN+rVV10 force constants in VASP, 4 runs (95 to 98 atoms): 314 to 504 s each on 16 vCPUs (AMD EPYC, Intel Xeon).", "r²SCAN+rVV10 elastic constants in VASP, 6 runs (95 to 106 atoms): 431 to 699 s each on 16 vCPUs (AMD EPYC, Intel Xeon).", "HSE06 levels in VASP, 4 runs (95 to 98 atoms): 116 to 235 s each on 16 vCPUs (AMD EPYC).", "r²SCAN optical spectrum in VASP, 4 runs (95 to 98 atoms): 285 to 632 s each on 16 vCPUs (AMD EPYC, Intel Xeon)."]}